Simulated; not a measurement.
{"formula": "Ag3NbTe2S2", "space_group": "Cmm2", "property": "relaxed structure and formation energy", "method": {"name": "r²SCAN+rVV10", "program": "dft", "known_error": "On compounds with a large volume per atom in our tests, it missed measured formation enthalpies by 0.06 eV per atom and volumes by 1.7% on average. Its competing phases and elements may have used one too. Put on one zero, their energies agreed within 0.13 meV per atom in nine of ten, but about one magnetic run in fifty ended in another state."}, "notes": ["A learned potential took the relaxation's first steps, and DFT finished it. No distortion of lower symmetry was looked for, except any that an order of spins or orbitals brings, so the crystal may be unstable against one.", "The values with spin–orbit coupling rest on a further run, with no atom moved. All the others leave it out.", "The hull is built from a list of measured and predicted phases of these elements, in the same method. Most of those were relaxed by a learned potential and then loosely by DFT, which in a few left the potential's cell as it was.", "In our tests the cohesive energies of 22 transition metals missed by 0.4 eV per atom on average, and a compound carries its elements' errors in proportion.", "A label such as Ag1 counts that element's sites, in the structure's order.", "The formation energy is relative to fcc Ag, bcc Nb, trigonal Te and orthorhombic S₈.", "Our list of phases has no other structure of this formula, so none was compared.", "r²SCAN+rVV10 puts Cu's and Ag's filled d levels too high, so such a compound's gap is typically 0.6 to 1.1 eV too narrow, and can close."], "values": {"formation_energy_eV_per_atom": -0.391, "energy_above_hull_meV_per_atom": 137, "cohesive_energy_eV_per_atom": 3.82, "band_gap_eV": 1.23, "gap_is_direct": false, "least_direct_gap_eV": 1.67, "density_g_per_cm3": 5.26, "volume_Å3_per_atom": 29.06, "magnetic_order": "none", "formation_energy_with_spin_orbit_eV_per_atom": -0.388, "band_gap_with_spin_orbit_eV": 1.17, "least_direct_gap_with_spin_orbit_eV": 1.6, "dimensions_of_bonding": 3, "is_polar": true, "nearest_neighbours_Å": {"Nb–S": 2.32, "Ag–S": 2.51, "Ag–Te": 2.71}, "neighbours": {"Ag1": "2 S at 2.54 Å, 2 Te at 2.71 Å and 2 Nb at 3.05 and 3.07 Å [AgS₂Te₂ tetrahedron, angles 96 to 112°]", "Ag2": "2 S at 2.51 Å, 2 Te at 2.75 Å and 2 Nb at 3.08 Å [AgS₂Te₂ tetrahedron, angles 103 to 116°]", "Nb": "2 S at 2.32 Å (109° apart), 2 Te at 2.72 Å and 6 Ag (1 at 3.05, 1 at 3.07 and 4 at 3.08 Å) [NbS₂Te₂ tetrahedron]", "Te": "3 Ag (1 at 2.71 and 2 at 2.75 Å) and 1 Nb at 2.72 Å", "S": "1 Nb at 2.32 Å and 3 Ag (2 at 2.51 and 1 at 2.54 Å)"}, "lowest_mixture_of_other_formulas": [{"formula": "Ag2Nb3TeS6", "space_group": "Amm2", "share_of_atoms": 0.5, "formation_energy_eV_per_atom": -0.984, "structure_is_from": "the Materials Project"}, {"formula": "Ag2Te", "space_group": "P2_1/c", "share_of_atoms": 0.438, "formation_energy_eV_per_atom": -0.081, "structure_is_from": "the Materials Project"}, {"formula": "Te", "share_of_atoms": 0.062}], "energy_above_that_mixture_meV_per_atom": 137}, "structure": {"cell": {"a": 8.4, "b": 9.036, "c": 6.126}, "sites": [["Ag", "2a", 0, 0, 0], ["Ag", "4c", 0.25, 0.25, 0.4954], ["Nb", "2a", 0, 0, 0.4981], ["Te", "4d", 0.267, 0, 0.7504], ["S", "4e", 0, 0.2091, 0.2779]], "relaxed_in": "r²SCAN+rVV10", "before_relaxation": {"source": "a calculated one from the Open Quantum Materials Database", "space_group": "Cmm2", "cell": {"a": 8.535, "b": 9.179, "c": 6.251}, "sites": [["Ag", "2a", 0, 0, 0], ["Ag", "4c", 0.25, 0.25, 0.4949], ["Nb", "2a", 0, 0, 0.4969], ["Te", "4d", 0.2638, 0, 0.7463], ["S", "4e", 0, 0.2071, 0.2798]]}}, "notes_on_the_results": {"notes": ["Through its 2 Te and 2 S, each Ag shares edges with 2 Nb, and corners with 8 Ag (Ag–S/Te–Ag 106 to 118°). Through its 2 Te and 2 S, Nb shares edges with 6 Ag.", "No moments survive from a start with parallel spins.", "The band gap is indirect, from the zone-boundary point k = (0, 1, 0.5) to the zone-boundary point k = (0, 0, 0.5). The least direct gap lies at the zone-boundary point k = (0, 1, 0.5). Here k is in the reciprocal axes of the conventional cell."]}, "run_times": {"relaxation_and_ground_state": ["The learned potential PET-MAD, first guess at the structure, which DFT may not use (8 atoms): 13 s on 4 vCPUs (AMD EPYC).", "r²SCAN+rVV10 single point, 3 runs (8 atoms): from 9 s (32 k-points) to 23 s (144 k-points) on 4 vCPUs (AMD EPYC), summing to 54 s.", "r²SCAN+rVV10 relaxation (8 atoms, 36 k-points, 6 steps): 28 s on 4 vCPUs (AMD EPYC).", "r²SCAN+rVV10 single point with band energies, 3 runs (8 atoms, 36 k-points): from 12 s (bands at 7 k-points) to 32 s (bands at 72 k-points) on 4 vCPUs (AMD EPYC), summing to 65 s.", "r²SCAN+rVV10+SOC single point with band energies (8 atoms, 32 k-points, bands at 10 k-points): 13 s on 16 vCPUs (AMD EPYC).", "Together these used 14 vCPU-minutes."]}}